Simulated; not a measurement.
{"formula": "C18H32O22Y2", "space_group": "P-1", "property": "band gap under pressure", "method": {"name": "r²SCAN+rVV10, from cells of slightly less and more volume with the shape and atoms relaxed, at 0 K", "program": "dft", "known_error": "In our tests of r²SCAN on nine mostly stiff crystals without moments, the gap's dE/d ln V was on average 1.0 eV from the measured one and its dE/dP 7 meV per GPa, though a soft crystal's error per GPa can be many times that."}, "notes": ["The remaining notes are on the crystal's structure and ground state.", "The gap in r²SCAN+rVV10 is typically 20 to 30% too narrow, by our tests."], "caution": "The crystal's structure or ground state is in some doubt; see the notes after the results.", "values": {"gap_slope_with_pressure_meV_per_GPa": -67.1, "gap_slope_with_log_volume_eV": 1.47, "least_direct_gap_slope_with_log_volume_eV": 1.42, "hydrostatic_bulk_modulus_GPa": 22.0}, "structure": {"cell": {"a": 9.092, "b": 9.309, "c": 9.629, "alpha": 75.65, "beta": 64.31, "gamma": 90.25}, "sites": [["Y", "2i", 0.065, 0.1213, 0.1401], ["H", "2i", -0.0219, 0.2428, 0.883], ["H", "2i", 0.0819, 0.6642, -0.0095], ["H", "2i", 0.096, 0.5757, 0.3167], ["H", "2i", 0.1262, 0.3135, 0.3942], ["H", "2i", 0.1795, 0.0761, 0.3909], ["H", "2i", 0.225, 0.4398, 0.9777], ["H", "2i", 0.3162, 0.3752, 0.0825], ["H", "2i", 0.3109, 0.6532, 0.4695], ["H", "2i", 0.3335, 0.169, 0.23], ["H", "2i", 0.2909, 0.7975, 0.1739], ["H", "2i", 0.3088, 0.9747, 0.5817], ["H", "2i", 0.4322, 0.6564, 0.8456], ["H", "2i", 0.4655, 0.4782, 0.6775], ["H", "2i", 0.4504, 0.7001, 0.9849], ["H", "2i", 0.4381, 0.932, 0.315], ["H", "2i", 0.4797, 0.8072, 0.1301], ["C", "2i", 0.0116, 0.1631, 0.6364], ["C", "2i", 0.0162, 0.57, 0.4411], ["C", "2i", 0.0478, 0.3081, 0.5185], ["C", "2i", 0.2243, 0.6584, 0.7182], ["C", "2i", 0.2986, 0.0476, 0.8386], ["C", "2i", 0.33, 0.6103, 0.5753], ["C", "2i", 0.4295, 0.0019, 0.5719], ["C", "2i", 0.4423, 0.0391, 0.6928], ["C", "2i", 0.4474, 0.5212, 0.5708], ["O", "2i", 0.0146, 0.2915, 0.9441], ["O", "2i", 0.0764, 0.0523, 0.5913], ["O", "2i", 0.0862, 0.8551, 0.2153], ["O", "2i", 0.1237, 0.7477, 0.7047], ["O", "2i", 0.1537, 1.0038, 0.8677], ["O", "2i", 0.2172, 0.3598, 0.0694], ["O", "2i", 0.2333, 0.0976, 0.2729], ["O", "2i", 0.2399, 0.613, 0.8465], ["O", "2i", 0.3239, 0.1036, 0.9356], ["O", "2i", 0.3819, 0.7384, 0.1601], ["O", "2i", 0.4855, 0.3166, 0.1224]], "relaxed_in": "r²SCAN+rVV10", "starting_structure": "a measured one from the Crystallography Open Database"}, "ground_state": {"method": "r²SCAN+rVV10", "program": "dft", "energy_above_hull_meV_per_atom": 125, "band_gap_eV": 2.63, "magnetic_order": "none"}, "notes_on_the_results": {"notes": ["With 2% less and more volume (steps of 0.02 in ln V), and the shape and atoms relaxed, the pressure changes by +0.47 and −0.41 GPa, which is a bulk modulus of 22.0 GPa. Each 1% of volume changes a by 0.20%, b by 0.48% and c by 0.43%, and the angles too.", "The r²SCAN+rVV10 gap changes by −31 meV when squeezed and by +28 meV when stretched, so dE/d ln V is 1.47 eV and dE/dP is −67.1 meV per GPa.", "The least direct gap changes by −29 meV when squeezed and by +28 meV when stretched, so its dE/d ln V is 1.42 eV and its dE/dP is −64.5 meV per GPa.", "The remaining notes are on the crystal's structure and ground state.", "Its volume ends 5% smaller than in the measured structure from which it began."]}, "run_times": {"this_property": ["r²SCAN+rVV10 relaxation in a fixed cell, 9 runs (74 atoms, 4×4×4 k-mesh): from 73 s (1 step) to 2.5 min (8 steps) on 16 vCPUs, summing to 15 min.", "r²SCAN+rVV10 single point with band energies, 3 runs (74 atoms, 18 k-points, bands at 64 k-points): 21 to 25 s each on 16 vCPUs (AMD EPYC), summing to 69 s.", "Together these used 4.4 vCPU-hours."]}}